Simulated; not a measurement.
{"material": "amorphous SiO₂/largely crystalline HfO₂ with an oxide layer of 50% Dy and 50% Ge", "family": "dipole layers between amorphous silica and largely crystalline hafnia", "design": {"dopant": "Ge", "codopant": "Dy", "share": 50}, "added_cations_1e14_per_cm2": {"Dy": 3.63, "Ge": 3.63}, "method": "Learned potentials made this structure. NEP89 quenched the two films, and PET-MAD relaxed them, and then, with every mass set to 25 u, melted the middle of the stack at 5000 K, held it at 3200 K for 4.5 ps, cooled it to 1400 K in 9 ps and then to 100 K, and relaxed it. r²SCAN in our DFT code at 500 eV (PAW, Γ point, dipole correction) then relaxed it for up to 12 steps, towards 0.12 eV/Å. Atoms tagged 0 stayed where the potentials put them, and those tagged 2 moved as one body. The undoped stacks' and crystalline oxides' values were calculated beforehand in our DFT code, with the same PAW files. A threshold shift is the vacuum step of a blank, which is the same stack with a layer of HfO₂, less this stack's. The learned potential is poor for open 4f shells, so it melted Y in place of Dy, and only the DFT relaxation tells the two apart. There Dy is trivalent, with its 4f electrons held in the core, so their levels are left out of the gap.", "check_against_measurements": "This method missed its check: for six elements, differences between mean shifts were 0.32 V off, where 0.25 was allowed and predicting no change gives 0.44. That supports a large change's direction, and not its size. The other quantities are unchecked. Measured with Dy alone, in other stacks: about −0.25 V from a 1 nm cap, of which an unknown share reached the interface (Van Elshocht et al., Journal of Vacuum Science and Technology B 27, 209, 2009). No measured shift was compared for Ge.", "limits": "There is no silicon channel, gate metal or fixed charge, and the layer was put at the interface by hand. The potentials have no explicit long-range electrostatics. PET-MAD's energies favour large dipoles more than r²SCAN's do, so it probably exaggerates differences between layers. The slab's free faces can set its gap. The melt's height is fixed by an assumed volume for each oxide, which the added thickness mostly repeats.", "note": "This is one small glass. Its step scatters from glass to glass by 0.6 to 1.2 V, depending on the layer, so only the mean of many is a prediction. A state's shares are as our DFT code divides it among the atoms, and another division would give other shares.", "caution": "Some of these results are doubtful; see the notes after them.", "zero_of_the_shifts": "The blank only adds HfO₂ to HfO₂, which should shift nothing, yet its vacuum step lies 0.26 ± 0.05 V from that of the stack with no layer, for an unknown cause. So the zero of these shifts is unsure by about that much, and those from the blank were mostly more negative than the measured ones. This layer's mean shift is negative from the blank and positive from the stack with no layer, so the calculation doesn't show which way it moves a threshold.", "threshold_shift_of_all_cells_V": {"mean": -0.188, "standard_error": 0.068, "cells": 127, "mean_from_the_stack_with_no_layer": 0.074}, "r2SCAN": {"vacuum_step_hafnia_less_silica_eV": -1.685, "slab_gap_eV": 3.873, "highest_filled_state_shares": {"Si": 0.02, "O": 0.95, "Hf": 0.01, "Dy": 0.02, "Ge": 0.01}, "lowest_empty_state_shares": {"Si": 0.0, "O": 0.43, "Hf": 0.56, "Dy": 0.0, "Ge": 0.0}, "threshold_shift_V": 0.205, "largest_force_left_eV_per_angstrom": 0.114, "dopants": {"Dy": {"effective_coordination_number": 4.89, "oxygen_bond_angstrom": 2.235, "share_of_its_oxygens_on_Si": 0.37, "share_of_its_oxygens_on_Hf": 0.47}, "Ge": {"effective_coordination_number": 4.72, "oxygen_bond_angstrom": 1.828, "share_of_its_oxygens_on_Si": 0.17, "share_of_its_oxygens_on_Hf": 0.61}}, "Si_O_Si_bridges": 43, "oxygens_on_one_Si": 10, "O_O_bonds": 0}, "structure_from_the_learned_potentials": {"cell_angstrom": [10.5, 10.5, 29.0], "elements": "Si O Si O O O O O O Si O O Si O O O Si O O O Si O O O Si O O O O O Si O Si Si Si Si Si Si O O O O O Si Si O O O Si O O Si O Si Si O O Si O Si O O O O Si O O O O O Si O O Hf O O O O O O O O Hf Hf O Hf O O Hf O O O O O O O O O Hf Hf Hf Hf Hf Hf Hf O Hf O O O O O Hf Hf Hf Hf O O O Hf O O O Hf O O O Hf O O O O O Hf Hf O O O O Hf O Hf O O O Dy O Ge O O O Dy O O O Dy Ge Ge O O O Dy O Ge O O", "tags": "0010100110000100011111110000010100001110001101101101011001100100011011102112212211121121212121122212121112211112112122112222112222121221121212211111111111111111111111", "positions_angstrom": [[4.132, 8.754, 5.866], [2.688, 8.373, 5.164], [2.215, 0.521, 14.717], [7.721, 10.191, 6.227], [8.137, 8.786, 12.373], [3.812, 10.216, 6.474], [1.936, 1.716, 5.984], [3.884, 3.373, 9.936], [7.711, 0.968, 11.28], [5.612, 3.394, 6.578], [0.353, 2.418, 8.074], [10.269, 0.332, 6.58], [8.254, 7.881, 8.401], [9.405, 2.718, 10.279], [8.756, 3.938, 7.836], [3.432, 5.638, 8.284], [9.342, 2.672, 8.667], [2.31, 1.532, 10.67], [4.68, 7.683, 11.86], [6.43, 3.234, 10.654], [3.18, 8.226, 11.418], [5.409, 5.564, 10.181], [0.046, 0.629, 11.562], [1.435, 6.151, 9.996], [0.407, 1.832, 6.536], [3.043, 1.366, 8.254], [9.001, 9.326, 8.384], [4.945, 4.82, 6.154], [0.233, 7.231, 5.485], [2.028, 7.36, 12.154], [9.237, 6.753, 5.924], [3.242, 8.01, 9.798], [8.638, 3.799, 6.209], [2.546, 6.866, 8.909], [3.883, 5.871, 6.729], [1.753, 7.31, 6.011], [0.91, 6.339, 11.575], [9.255, 1.67, 11.53], [2.63, 9.736, 11.698], [9.83, 2.774, 5.708], [2.514, 5.866, 5.834], [5.71, 3.415, 8.182], [5.014, 1.058, 10.238], [1.075, 4.984, 14.368], [7.04, 8.724, 6.008], [10.336, 4.105, 15.074], [3.181, 8.07, 15.959], [8.46, 1.379, 8.19], [5.355, 4.017, 9.683], [2.025, 1.248, 13.252], [4.424, 7.41, 6.754], [8.322, 7.437, 11.532], [5.634, 8.903, 5.204], [5.526, 6.219, 11.724], [1.696, 0.59, 11.81], [9.16, 6.843, 7.547], [8.917, 5.226, 5.496], [3.582, 1.788, 9.737], [8.021, 7.5, 9.92], [3.354, 1.25, 6.685], [6.888, 8.104, 7.529], [9.855, 6.823, 11.627], [7.098, 3.296, 5.912], [4.581, 2.198, 6.174], [8.854, 0.055, 7.34], [3.776, 0.011, 14.778], [9.119, 2.403, 12.96], [1.863, 7.658, 7.631], [7.108, 6.45, 12.024], [4.744, 5.424, 16.626], [6.212, 1.723, 11.178], [8.114, 7.74, 5.261], [9.195, 1.486, 23.782], [0.22, 10.092, 19.747], [3.354, 2.638, 18.122], [6.386, 1.483, 23.832], [9.196, 4.988, 23.779], [6.636, 3.186, 18.142], [1.456, 3.235, 22.02], [3.951, 8.484, 23.783], [6.883, 0.297, 17.536], [5.205, 1.015, 19.524], [1.832, 6.741, 19.626], [10.49, 10.233, 23.408], [2.633, 8.568, 20.237], [8.574, 3.241, 19.28], [3.946, 1.491, 23.778], [6.962, 6.535, 18.465], [7.823, 1.485, 22.309], [2.31, 1.258, 20.164], [3.987, 6.734, 21.823], [1.503, 9.907, 18.293], [9.202, 8.486, 23.782], [8.076, 4.985, 20.21], [2.417, 4.889, 20.222], [3.943, 4.988, 23.783], [6.385, 4.984, 23.833], [3.981, 3.242, 21.823], [8.758, 2.777, 14.9], [5.24, 6.735, 23.409], [5.682, 7.173, 19.902], [2.575, 4.986, 22.307], [1.783, 3.148, 19.394], [9.005, 6.74, 19.488], [5.218, 1.838, 17.689], [6.706, 3.235, 22.019], [10.493, 6.735, 23.404], [0.992, 5.142, 12.742], [1.468, 3.956, 17.424], [7.765, 1.586, 20.203], [8.764, 4.478, 17.546], [9.232, 3.234, 21.825], [0.004, 5.372, 17.028], [6.733, 4.889, 16.82], [7.823, 4.985, 22.308], [7.014, 10.346, 19.579], [9.235, 10.233, 21.825], [1.136, 4.986, 23.83], [9.14, 9.384, 16.236], [3.53, 10.237, 19.392], [1.136, 1.484, 23.836], [6.392, 8.486, 23.834], [6.709, 10.234, 22.017], [5.235, 3.235, 23.406], [5.241, 8.096, 17.23], [7.941, 0.88, 14.953], [6.711, 6.736, 22.022], [5.243, 10.233, 23.407], [1.459, 10.235, 22.02], [3.986, 10.232, 21.826], [0.136, 5.517, 19.215], [9.236, 6.736, 21.822], [9.548, 7.146, 17.53], [2.578, 8.486, 22.309], [2.572, 1.486, 22.309], [1.864, 1.656, 15.839], [3.999, 6.61, 18.999], [1.462, 6.737, 22.015], [0.781, 6.326, 15.289], [10.486, 3.234, 23.409], [0.082, 8.102, 19.906], [7.828, 8.485, 22.31], [1.142, 8.484, 23.832], [7.674, 8.354, 20.184], [4.149, 10.475, 17.407], [6.952, 10.201, 13.421], [9.039, 10.283, 18.777], [8.507, 0.425, 16.687], [10.425, 2.483, 19.382], [6.963, 3.617, 15.143], [5.292, 9.052, 19.763], [0.837, 8.513, 16.433], [6.042, 9.2, 15.111], [1.929, 6.728, 17.63], [4.429, 2.724, 15.927], [7.417, 8.0, 16.581], [3.875, 6.86, 17.166], [2.687, 3.105, 16.354], [9.192, 2.009, 16.813], [7.54, 6.194, 15.673], [5.74, 1.655, 12.741], [5.013, 3.448, 13.942], [4.94, 5.16, 12.77], [4.478, 9.354, 15.983], [2.489, 4.216, 14.829], [1.176, 9.836, 14.88]]}, "structure_after_r2SCAN": {"cell_angstrom": [10.5, 10.5, 29.0], "elements": "Si O Si O O O O O O Si O O Si O O O Si O O O Si O O O Si O O O O O Si O Si Si Si Si Si Si O O O O O Si Si O O O Si O O Si O Si Si O O Si O Si O O O O Si O O O O O Si O O Hf O O O O O O O O Hf Hf O Hf O O Hf O O O O O O O O O Hf Hf Hf Hf Hf Hf Hf O Hf O O O O O Hf Hf Hf Hf O O O Hf O O O Hf O O O Hf O O O O O Hf Hf O O O O Hf O Hf O O O Dy O Ge O O O Dy O O O Dy Ge Ge O O O Dy O Ge O O", "tags": "0010100110000100011111110000010100001110001101101101011001100100011011102112212211121121212121122212121112211112112122112222112222121221121212211111111111111111111111", "positions_angstrom": [[4.132, 8.754, 5.866], [2.688, 8.373, 5.164], [2.209, 0.025, 14.409], [7.721, 10.191, 6.227], [8.344, 8.673, 12.266], [3.812, 10.216, 6.474], [1.936, 1.716, 5.984], [3.92, 3.328, 9.986], [7.728, 0.811, 11.019], [5.612, 3.394, 6.578], [0.353, 2.418, 8.074], [10.269, 0.332, 6.58], [8.254, 7.881, 8.401], [9.398, 2.703, 10.274], [8.756, 3.938, 7.836], [3.432, 5.638, 8.284], [9.342, 2.672, 8.667], [2.386, 1.434, 10.662], [4.709, 7.619, 11.874], [6.454, 3.156, 10.635], [3.184, 8.074, 11.426], [5.464, 5.527, 10.164], [0.033, 0.477, 11.292], [1.405, 6.113, 9.875], [0.407, 1.832, 6.536], [3.043, 1.366, 8.254], [9.001, 9.326, 8.384], [4.945, 4.82, 6.154], [0.233, 7.231, 5.485], [2.083, 7.096, 12.11], [9.237, 6.753, 5.924], [3.316, 7.922, 9.808], [8.638, 3.799, 6.209], [2.546, 6.866, 8.909], [3.883, 5.871, 6.729], [1.753, 7.31, 6.011], [0.949, 6.123, 11.456], [9.244, 1.498, 11.374], [2.509, 9.541, 11.588], [9.83, 2.774, 5.708], [2.514, 5.866, 5.834], [5.71, 3.415, 8.182], [5.06, 0.99, 10.048], [1.231, 4.422, 13.947], [7.04, 8.724, 6.008], [10.527, 3.549, 14.697], [3.227, 7.487, 15.407], [8.46, 1.379, 8.19], [5.384, 3.98, 9.689], [1.91, 1.002, 13.131], [4.424, 7.41, 6.754], [8.408, 7.287, 11.485], [5.634, 8.903, 5.204], [5.563, 6.163, 11.714], [1.646, 0.424, 11.651], [9.16, 6.843, 7.547], [8.917, 5.226, 5.496], [3.617, 1.752, 9.709], [8.067, 7.401, 9.893], [3.354, 1.25, 6.685], [6.888, 8.104, 7.529], [9.894, 6.576, 11.612], [7.098, 3.296, 5.912], [4.581, 2.198, 6.174], [8.854, 0.055, 7.34], [3.747, -0.541, 14.313], [9.064, 2.068, 12.857], [1.863, 7.658, 7.631], [7.144, 6.393, 12.019], [4.751, 4.781, 16.049], [6.255, 1.592, 11.009], [8.114, 7.74, 5.261], [9.366, 0.816, 23.243], [0.41, 9.447, 19.24], [3.538, 2.048, 17.736], [6.557, 0.814, 23.294], [9.367, 4.318, 23.241], [6.731, 2.606, 17.665], [1.627, 2.565, 21.482], [4.123, 7.815, 23.244], [6.984, -0.386, 17.116], [5.326, 0.35, 19.046], [1.936, 6.097, 19.105], [10.662, 9.563, 22.87], [2.76, 7.917, 19.705], [8.74, 2.52, 18.656], [4.118, 0.821, 23.239], [7.027, 5.916, 17.963], [7.995, 0.816, 21.771], [2.441, 0.555, 19.646], [4.158, 6.064, 21.285], [1.605, 9.221, 17.748], [9.373, 7.817, 23.244], [8.245, 4.304, 19.631], [2.558, 4.268, 19.712], [4.114, 4.319, 23.245], [6.556, 4.314, 23.295], [4.152, 2.572, 21.285], [8.807, 2.372, 14.826], [5.412, 6.065, 22.87], [5.748, 6.49, 19.419], [2.746, 4.316, 21.769], [1.941, 2.492, 18.957], [9.114, 6.11, 18.972], [5.367, 1.223, 17.22], [6.878, 2.566, 21.481], [10.664, 6.065, 22.866], [1.116, 4.731, 12.356], [1.626, 3.379, 17.027], [7.916, 0.935, 19.666], [8.879, 3.834, 16.859], [9.404, 2.564, 21.287], [0.16, 4.791, 16.544], [6.77, 4.389, 16.418], [7.994, 4.316, 21.77], [7.108, 9.683, 19.118], [9.406, 9.564, 21.286], [1.308, 4.316, 23.292], [9.247, 8.794, 15.773], [3.678, 9.57, 18.855], [1.307, 0.814, 23.298], [6.564, 7.817, 23.296], [6.881, 9.564, 21.478], [5.407, 2.566, 22.868], [5.287, 7.464, 16.644], [8.115, 0.45, 14.777], [6.882, 6.067, 21.484], [5.414, 9.564, 22.869], [1.631, 9.566, 21.482], [4.157, 9.562, 21.287], [0.247, 4.892, 18.693], [9.407, 6.067, 21.284], [9.619, 6.511, 17.026], [2.75, 7.817, 21.77], [2.743, 0.816, 21.771], [1.94, 1.03, 15.669], [4.117, 5.966, 18.442], [1.633, 6.067, 21.476], [0.932, 5.774, 14.839], [10.658, 2.564, 22.87], [0.211, 7.458, 19.407], [7.999, 7.816, 21.772], [1.314, 7.814, 23.293], [7.8, 7.698, 19.67], [4.261, 9.86, 16.912], [7.021, 10.029, 13.175], [9.184, 9.624, 18.278], [8.688, -0.214, 16.44], [10.607, 1.804, 18.936], [6.968, 3.095, 14.81], [5.409, 8.364, 19.238], [0.892, 7.908, 15.898], [6.108, 8.768, 14.654], [2.036, 6.131, 17.117], [4.512, 2.072, 15.499], [7.465, 7.483, 16.044], [3.924, 6.253, 16.595], [2.82, 2.5, 15.981], [9.209, 1.432, 16.737], [7.514, 5.651, 15.187], [5.771, 1.428, 12.55], [5.001, 3.242, 13.688], [4.949, 5.088, 12.708], [4.512, 8.782, 15.451], [2.625, 3.621, 14.41], [1.166, 9.34, 14.44]]}, "notes_on_the_results": {"known_limit": "Where our DFT code holds a lanthanide's 4f shell in the core, it uses pslibrary's PAW files with an added f projector. That projector was set by agreement with VASP, so a repeat in VASP isn't wholly independent. "}, "run_times": ["melt and quench of 2 cells with the learned potential PET-MAD, 64 runs (166 atoms): 1,964 to 5,375 s each on 4 vCPUs (AMD EPYC, Intel Xeon).", "r²SCAN relaxation in our DFT code, 128 runs (166 atoms): 105 to 1,311 s each on 16 vCPUs (AMD EPYC, Intel Xeon).", "HSE06 single point in our DFT code, 4 runs (166 atoms): 472 to 553 s each on 16 vCPUs (AMD EPYC)."]}